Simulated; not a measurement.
{"formula": "NaAlMo2O8", "space_group": "C2/c", "property": "orbital make-up of the electronic states", "method": {"name": "r²SCAN, with Löwdin's projections of the states", "program": "our DFT code", "known_error": "In our tests on 61 crystals, our DFT code and VASP agreed within 0.05 eV on a centre and 1 point on a share nine times in ten, but another choice of orbitals often changes a share by 10 to 60% of itself, and typically moves a centre by 0.1 eV, or by 0.3 for an early metal's d and 0.7 for a metal's p."}, "notes": ["Our DFT code projects the states on free atoms' orbitals, made orthogonal by Löwdin's method, and our own script averages over energy, so counts and shares are approximate.", "A shell's centre is the mean energy of the middle 80% of its filled states, over all its element's atoms, and its marks are the means around their 10% and 90% points. Its count includes its share of the bonds, so a formally empty shell has one too.", "What a shell has below the lowest energy that is counted, as in the 2s bands of N, O and F, is left out, so its count can be short.", "Energies are from the valence-band top, and states are counted down to −12 eV. A shell may have gaps between its marks, so its centre is a mean and needn't be a level. Weight in a distant band can pull a mark far out, and the centre too.", "The shares of the highest filled and the lowest empty state are means over any states that are degenerate with them. Those within 0.3 eV can differ, since a flatter band nearby can outweigh that state.", "The rest of the states lies in shells that aren't named, such as most elements' outer s, or in no orbital, as between the atoms. Most metals' empty p shells aren't projected on, so their neighbours' counts and shares take in part of that weight.", "The remaining notes are on the crystal's structure and ground state.", "In a wide-gap oxide of Ti, V, Nb, Ta, Mo or W, the gap in r²SCAN is typically 0 to 15% below the measured edge of absorption, by our tests."], "values": {"filled_shells": {"Al 3p": {"electrons_per_atom": 0.6, "centre_eV": -4.22, "lower_mark_eV": -4.9, "upper_mark_eV": -1.8}, "Mo 4d": {"electrons_per_atom": 3.4, "centre_eV": -3.65, "lower_mark_eV": -4.9, "upper_mark_eV": -2.3}, "O 2p": {"electrons_per_atom": 4.8, "centre_eV": -2.0, "lower_mark_eV": -4.5, "upper_mark_eV": -0.3}}, "shares_within_0.3_eV_of_the_valence_band_top_percent": {"O 2p": 98, "Mo 4d": 1, "the rest": 2}, "shares_within_0.3_eV_of_the_conduction_band_bottom_percent": {"Mo 4d": 58, "O 2p": 33, "Al 3p": 1, "the rest": 8}, "shares_of_the_highest_filled_state_percent": {"O 2p": 99, "the rest": 1}, "shares_of_the_lowest_empty_state_percent": {"Mo 4d": 58, "O 2p": 31, "the rest": 10}}, "structure": {"cell": {"a": 9.636, "b": 5.238, "c": 13.313, "beta": 90.49}, "sites": [["Na", "4e", 0, 0.0755, 0.25], ["Al", "4a", 0, 0, 0], ["Mo", "8f", 0.1736, 0.4655, 0.6189], ["O", "8f", 0.0731, 0.1769, 0.6126], ["O", "8f", 0.0952, 0.3001, 0.0426], ["O", "8f", 0.1518, 0.0903, 0.4202], ["O", "8f", 0.171, 0.4172, 0.2396]], "relaxed_in": "r²SCAN", "starting_structure": "a measured one from the Crystallography Open Database"}, "ground_state": {"method": "r²SCAN", "program": "our DFT code", "energy_above_hull_meV_per_atom": 0, "magnetic_order": "none"}, "run_times": {"this_property": ["Our DFT code, r²SCAN single point with density of states (24 atoms, 108 k-points, 720-point k-mesh for the density of states): 47 s on 16 vCPUs (AMD EPYC)."]}}